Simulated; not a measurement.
{"formula": "Ga3AlSb4", "space_group": "P-43m", "property": "surface energy and band edges", "of": {"face": "(2 1 0)", "terminations": ["half a plane of Ga, with half a plane of Sb at 0.69 Å, Ga (out of GaAl) at 1.37 Å and 2 Sb at 2.05 Å beneath it as cut", "Al (out of GaAl), with half a plane of Sb at 0.69 Å, half a plane of Ga at 1.37 Å and 2 Sb at 2.05 Å beneath it as cut"]}, "method": {"name": "r²SCAN+rVV10 on a slab, with HSE06 for the band edges that are marked so", "program": "dft", "known_error": "In our tests on ten faces, ionisation energies were on average 0.4 eV off in HSE06 and 0.8 in r²SCAN, and up to 1.1 and 1.7 too low (MgO), and seven faces' affinities 0.3 and 0.4 eV off on average, and up to 0.9 and 1.2; the surface energy is untested."}, "notes": ["The cut isn't flat, but goes round some atoms.", "The cut breaks 6.0 Ga–Sb (2.65 Å) and 3.6 Al–Sb (2.66 Å) bonds per nm², for the two new faces together.", "The slab's two sides differ, so its energy and stress are their means, and any pair of numbers is in the order of the terminations.", "The slab is bare and stoichiometric. A learned potential (PET-OMat) chose its cut and starting positions, from which r²SCAN+rVV10 relaxed it, with its middle held. A reconstruction may have been missed.", "The remaining notes are on the crystal's structure and ground state.", "Without spin–orbit coupling, a narrow gap in r²SCAN+rVV10 of a compound of Sb, Te, Hg or Tl can be too wide as well as too narrow.", "With spin–orbit coupling a gap in r²SCAN+rVV10 is usually too narrow, so it needn't be nearer the real one than the gap without."], "caution": "Some of these results are doubtful; see the notes after them.", "values": {"mean_surface_energy_J_per_m2": 0.86, "ionisation_energy_eV": [4.48, 4.59], "electron_affinity_eV": [3.75, 3.86], "ionisation_energy_hse06_eV": [4.59, 4.71], "electron_affinity_hse06_eV": [3.52, 3.65], "mean_tensile_surface_stress_averaged_over_directions_N_per_m": 0.4, "outer_atoms_move_out_from_slab_middle_A": [{"Ga": -1.26}, {"Al": -1.56}]}, "structure": {"cell": {"a": 6.119}, "sites": [["Ga", "3c", 0, 0.5, 0.5], ["Al", "1a", 0, 0, 0], ["Sb", "4e", 0.2507, 0.2507, 0.2507]], "relaxed_in": "r²SCAN+rVV10", "starting_structure": "an ordered model of a disordered alloy, made by putting other elements into a structure from the Materials Project or the Crystallography Open Database and relaxing it with the learned potential PET-OMat", "slab": {"atoms": 48, "thickness_A": 16.4, "surface_cell": {"a": 6.12, "b": 13.68, "gamma": 90.0}}}, "ground_state": {"method": "r²SCAN+rVV10", "program": "dft", "energy_above_hull_meV_per_atom": 2, "magnetic_order": "none"}, "notes_on_the_results": {"notes": ["Relaxing moves Al atoms by up to 1.7 Å, so the values are of a face that has rearranged, and may no longer end as it was cut.", "The values leave out spin–orbit coupling, which takes the crystal's gap from 0.72 to 0.50 eV, and can move both band edges.", "Another cut of this face gives 0.86 J/m², as the mean of its two sides.", "Another cut of this face gives 0.95 J/m²."]}, "run_times": {"this_property": ["The learned potential PET-OMat, first guess at the structure, which DFT may not use (8 atoms): 7 s on 4 vCPUs (Intel Xeon).", "The learned potential PET-OMat, screening and relaxations of candidate slabs, 3 runs (at most 128 atoms): from 81 s (1 face) to 2.8 min (9 faces) on 16 vCPUs, summing to 5.5 min.", "r²SCAN+rVV10 single point, 19 runs: from 14 s (32 atoms, 6 k-points, cell with vacuum) to 2.5 min (48 atoms, 36 k-points, cell with vacuum) on 16 vCPUs (AMD EPYC), summing to 17 min.", "r²SCAN+rVV10 single point, 6 runs: from 11 s (8 atoms, 150 k-points) to 90 s (8 atoms, 864 k-points) on 4 vCPUs, summing to 3.4 min.", "r²SCAN+rVV10 relaxation in a fixed cell, 10 runs (cell with vacuum): from 12 s (32 atoms, 16 k-points, 2 steps) to 3.0 min (96 atoms, 4 k-points, 8 steps) on 16 vCPUs (AMD EPYC), summing to 11 min.", "r²SCAN+rVV10 single point with band energies, 5 runs (cell with vacuum): from 29 s (32 atoms, 25 k-points, bands at 11 k-points) to 3.5 min (96 atoms, 9 k-points, bands at 12 k-points) on 16 vCPUs (AMD EPYC), summing to 8.6 min.", "r²SCAN+rVV10 single point with band energies (8 atoms, 5×5×5 k-mesh, bands at 1 k-point): 6 s on 4 vCPUs (AMD EPYC).", "HSE06 single point with band energies (8 atoms, 5×5×5 k-mesh, bands at 2 k-points): 36 s on 16 vCPUs (AMD EPYC).", "HSE06 single point, 4 runs (cell with vacuum): from 3.4 min (24 atoms, 9 k-points) to 24 min (32 atoms, 6 k-points) on 16 vCPUs (AMD EPYC), summing to 55 min.", "HSE06 single point (64 atoms, 4 k-points, cell with vacuum): 2.3 h on 32 vCPUs (Intel Xeon).", "Together these used 101 vCPU-hours.", "These runs were for 5 cuts of its faces together."]}}